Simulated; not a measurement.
{"formula": "BeCdSi2P4", "space_group": "I-4", "property": "point defect", "of": {"defect": "Si on Be's site"}, "method": {"name": "r²SCAN supercell at one k-point, searched from several starting structures in PBEsol, corrected for its size, and set against HSE06's band edges", "program": "VASP 6.6.1, with our DFT code for the band edges and the permittivity, and pydefect 0.10.1 for the correction"}, "notes": ["Charges from +2 to 0 were calculated, in a supercell of 48 atoms whose images lie 10.0 Å apart. There, at one mean-value k-point, away from Γ, VASP relaxed ten defect structures with PBEsol, and then, with r²SCAN, the best at each charge that the defect held. A relaxation stops, often at its first step in the second functional, once it is predicted to gain under 4 meV more in the first or 8 meV in the second, and that gain is counted. One that runs out of steps may have up to 50 meV left. The size correction (after Kumagai and Oba) uses a static permittivity of 11.1 to 11.3 by axis.", "Only the nearest neighbours are listed, so longer bonds may be left out.", "The remaining notes are on the crystal's structure and ground state.", "The gap in r²SCAN is typically 20 to 30% too narrow, by our tests."], "caution": "Some of these results are doubtful; see the notes after them.", "values": {"host_band_gap_eV": 2.06, "stable_charges": [2, 1, 0], "further_charges_may_be_stable": true, "transition_levels": [{"charges": "+2/+1", "above_valence_band_eV": 1.22, "below_conduction_band_eV": 0.84}, {"charges": "+1/0", "above_valence_band_eV": 1.68, "below_conduction_band_eV": 0.38}], "formation_energy_with_fermi_level_at_valence_band_top_eV": {"+2": -1.38, "+1": -0.17, "0": 1.51}, "formation_energy_with_fermi_level_in_mid_gap_eV": 0.67, "growth_for_these_energies": {"favours_the_defect": "most", "chemical_potentials_from_elements_at_0_K_eV": {"Si": 0.0, "Be": -1.09}, "in_equilibrium_with": ["the phases into which the crystal would decompose, in its place", "solid BeSiP₂ from the Materials Project", "solid SiP from the Materials Project"]}, "opposite_growth": {"chemical_potentials_from_elements_at_0_K_eV": {"Si": -0.55, "Be": -0.72}, "in_equilibrium_with": ["the phases into which the crystal would decompose, in its place", "solid BeSiP₂ from the Materials Project", "solid CdSiP₂ from the Materials Project", "solid CdP₂ from the Materials Project", "solid Cd₃P₂ from the Materials Project"], "adds_to_formation_energy_eV": 0.91}, "unpaired_electrons": {"+2": 0, "+1": 1, "0": 0}, "capture_of_a_carrier": {"charge_before": 1, "captures": "hole", "zero_phonon_line_eV": 1.22, "relaxation_energy_eV": 0.31, "mean_phonon_energy_meV": 40, "huang_rhys_factor": 7.6, "classical_barrier_to_nonradiative_capture_eV": 0.68, "emission_peak_if_radiative_eV": 0.91, "emission_width_at_300_K_eV": 0.32}}, "structure": {"cell": {"a": 5.376, "c": 10.466}, "sites": [["Be", "2a", 0, 0, 0], ["Cd", "2c", 0, 0.5, 0.25], ["Si", "2b", 0, 0, 0.5], ["Si", "2d", 0, 0.5, 0.75], ["P", "8g", 0.2257, 0.2668, 0.8856]], "relaxed_in": "r²SCAN", "starting_structure": "a calculated one from the Open Quantum Materials Database"}, "ground_state": {"method": "r²SCAN", "program": "our DFT code", "energy_above_hull_meV_per_atom": 48, "magnetic_order": "none"}, "notes_on_the_results": {"notes": ["Aligned by the mean electrostatic potential, HSE06's valence-band top lies 0.32 eV below r²SCAN's, and its conduction-band bottom 0.10 eV above r²SCAN's, whose gap is 1.64 eV with the supercell's settings. Unless it is said below, a deep level stays put while those edges move, so its depth changes by that edge's shift.", "At a charge of +2, it has 4 P at 2.29 Å, where Be had 4 P at 2.23 Å. At a charge of +1, with one unpaired electron and 74% of the atoms' spin on three Si and two P, it has 4 P at 2.28 to 2.31 Å, where Be had 4 P at 2.23 Å. At a charge of 0, it has 4 P at 2.27 to 2.34 Å, where Be had 4 P at 2.23 Å.", "These energies put the crystal 48 meV per atom above its competing phases of other formulas, so it is taken as level with them, which narrows the chemical potentials' range or fixes them.", "At a charge of +1 the defect can capture a hole from the valence-band top, which frees 1.22 eV. The atoms then move, by 1.9 amu^½ Å in mass-weighted distance, and give 0.31 eV to phonons, so the emission peaks at 0.91 eV. Of that relaxation, 0.04 eV is the correction for the cell's size, mostly for the ions' polarisation beyond it. The motion and its forces are only those within the cell. By the forces that set off that motion, the phonons' mean energy is 40 meV, and so the Huang–Rhys factor is 7.6. That makes the band 0.26 eV wide at half its height in the cold, and 0.32 eV at 300 K. The two states' parabolas cross 0.68 eV up, which is the classical barrier to capture without light. Any error in HSE06's gap passes into these energies. Stiff modes rule the phonons' mean energy, so the Huang–Rhys factor is a lower bound. In our tests in GaN, this method's emission peaks were 0.15 to 0.9 eV too low.", "No run was made at a negative charge, since the search stops where PBEsol shows no level of the defect's own for more electrons, so such a state isn't ruled out.", "With the Fermi level less than 0.69 eV above the valence-band top its energy is below zero, so it would form until it had pushed the Fermi level back."], "on_the_method": {"known_error": "This sort of defect wasn't checked systematically, but donors' levels deeper than 0.1 eV were 0.4 eV from measured ones on average, and anion vacancies' 0.6 eV; formation energies were 0.5 eV off for Schottky and Frenkel pairs, nearly all in halides, and a like calculation of neutral oxygen vacancies was 0.8 eV off."}}, "run_times": {"this_property": ["Our DFT code, r²SCAN single point (8 atoms, 75 k-points): 6 s on 4 vCPUs (Intel Xeon Platinum 8488C).", "Our DFT code, HSE06 single point with band energies (8 atoms, 75 k-points, bands at 3 k-points): 46 s on 16 vCPUs (AMD EPYC).", "Our DFT code, r²SCAN single point with band energies (8 atoms, 128 k-points, bands at 4 k-points): 6 s on 4 vCPUs (AMD EPYC).", "Our DFT code, r²SCAN DFPT Γ-point phonons, permittivity and Born charges with their ground state (8 atoms, 5×5×5 k-mesh, further k-points of its own for the field's response): 25 s on 16 vCPUs (AMD EPYC).", "pydefect, finite-size charge corrections, 10 runs: 2 to 4 s each on 4 vCPUs (AMD EPYC), summing to 25 s.", "Its runs, timed or not, include those on the perfect crystal, and any on an element, but not those behind its hull of competing phases."]}}